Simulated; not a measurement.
{"formula": "MgGeTeO6", "space_group": "P-31c", "property": "effective masses", "method": {"name": "r²SCAN without spin–orbit coupling or phonons, as the bare bands' conductivity masses, averaged over each edge's carriers at 300 K", "program": "The DFT code and BoltzTraP2 26.3.1", "known_error": "We have no test on bands as narrow as its holes', whose masses depend strongly on the functional, and whose real carriers often hop as small polarons, while in our tests the electrons' masses of 12 semiconductors were 8% off HSE06's."}, "notes": ["A carrier's mass is the harmonic mean over directions.", "The distance to the next band is the least at one k-point, among the states within 0.1 eV of the edge.", "Coordinates of k are in the reciprocal axes of the conventional cell.", "The remaining notes are on the crystal's structure and ground state.", "The gap in r²SCAN is typically 20 to 30% too narrow, by our tests."], "caution": "Some of these results are doubtful; see the notes after them.", "structure": {"cell": {"a": 4.969, "c": 9.096}, "sites": [["Mg", "2b", 0, 0, 0], ["Ge", "2c", "1/3", "2/3", 0.25], ["Te", "2d", "2/3", "1/3", 0.25], ["O", "12i", 0.0045, 0.359, 0.1354]], "relaxed_in": "r²SCAN", "starting_structure": "a calculated one from the Alexandria database"}, "values": {"electron_mass_mₑ": 0.4, "electron_masses_by_direction_mₑ": {"in the ab plane": 0.36, "along c": 0.5}, "electron_density_of_states_mass_mₑ": 0.39, "effective_density_of_conduction_states_at_300_K_per_cm3": 6.2e+18, "conduction_bottom_at": "Γ", "distance_to_the_next_conduction_band_eV": 1.04, "hole_mass_mₑ": 5.4, "hole_masses_by_direction_mₑ": {"in the ab plane": 15, "along c": 2.4}, "hole_density_of_states_mass_mₑ": 13, "effective_density_of_valence_states_at_300_K_per_cm3": 1.2e+21, "valence_top_at": "near k = (0.61, −0.31, 0.42)", "distance_to_the_next_valence_band_eV": 0.0}, "ground_state": {"method": "r²SCAN", "program": "dft", "energy_above_hull_meV_per_atom": 0, "magnetic_order": "none"}, "notes_on_the_results": {"notes": ["HSE06 puts the valence top near k = (0.25, 0, 0), so the holes' masses may differ from these."]}, "run_times": {"this_property": ["r²SCAN single point with band energies, 2 runs (18 atoms, 75 k-points): 9 s (bands at 1 k-point) and 13 s (bands at 44 k-points) on 4 vCPUs (AMD EPYC).", "r²SCAN single point with band energies, 4 runs (18 atoms, 75 k-points): from 12 s (bands at 276 k-points) to 26 s (bands at 320 k-points) on 16 vCPUs (AMD EPYC), summing to 69 s.", "BoltzTraP2, band interpolation and Boltzmann transport (18 atoms, 7 bands, 542 irreducible k-points): 8 s on 4 vCPUs (AMD EPYC).", "Together these used 20 vCPU-minutes."]}}